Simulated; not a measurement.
{"formula": "FrCeCl5", "space_group": "Immm", "property": "spin–orbit splittings at the band edges", "method": {"name": "r²SCAN with spin–orbit coupling", "program": "dft", "known_error": "In our tests on 11 semiconductors with no atom heavier than tellurium, r²SCAN's split-off energies were typically 5% under the measured ones (in Carrier and Wei, arXiv:cond-mat/0403409), while its gaps are usually too narrow, and its spin splittings have had only one test against measurement (Sakano et al., arXiv:1205.3005)."}, "notes": ["The bands, and so the gap, were made self-consistent with spin–orbit coupling, with no atom moved.", "The crystal has an inversion, which with time reversal keeps every level twofold, so no band's spins are split.", "Coordinates of k are in the reciprocal axes of the conventional cell.", "The remaining notes are on the crystal's structure and ground state.", "Nearly all the compounds of Fr from which the hull is built are copies of like elements' compounds, so a missing competing phase is likelier than usual.", "In our tests on UO₂, CeO₂ and CeF₃, the gap in r²SCAN+U was about 1 to 3 eV too narrow (against the measured gaps in Chen and Kaltsoyannis, J. Phys. Chem. C 126, 11426, 2022; Lukens et al., Chemical Science, 2023; and Itoh et al., Journal of Luminescence, 2009).", "With spin–orbit coupling a gap in r²SCAN+U is usually too narrow, so it needn't be nearer the real one than the gap without."], "values": {"r²SCAN_gap_without_the_coupling_eV": 1.69, "r²SCAN_gap_with_the_coupling_eV": 1.57, "valence_top_at": "zone-boundary point k = (0.5, 0, 0.5)", "conduction_bottom_at": "zone-boundary point k = (0.5, 0, 0.5)", "valence_spin_splitting_meV": 0, "valence_spin_splitting_coefficient_α_eV_Å": 0, "conduction_spin_splitting_meV": 0, "conduction_spin_splitting_coefficient_α_eV_Å": 0}, "structure": {"cell": {"a": 5.56, "b": 7.722, "c": 11.437}, "sites": [["Fr", "2a", 0, 0, 0], ["Ce", "2c", 0.5, 0.5, 0], ["Cl", "2d", 0.5, 0, 0.5], ["Cl", "8l", 0, 0.2435, 0.3464]], "relaxed_in": "r²SCAN+U (U = 1 eV on Ce)", "starting_structure": "a guess, made by putting other elements into another crystal's structure, with its cell estimated from like compounds, by learned potentials and a fit to DFT's volumes"}, "ground_state": {"method": "r²SCAN+U", "program": "dft", "energy_above_hull_meV_per_atom": 41, "magnetic_order": "none"}, "notes_on_the_results": {"notes": ["Without the coupling, neither edge is a threefold level that lies clear of the other bands, so no split-off energy is given.", "The remaining notes are on the crystal's structure and ground state.", "The crystal's relaxation began in space group C2/c with 14 atoms in the primitive cell, and ended within 0.03 Å of the higher symmetry of space group Immm."]}, "run_times": {"this_property": ["r²SCAN single point, 2 runs (7 atoms): 17 s (32 k-points) and 35 s (160 k-points) on 4 vCPUs (Intel Xeon).", "r²SCAN single point with band energies, 2 runs (7 atoms, 32 k-points): 23 s (bands at 15 k-points) and 31 s (bands at 67 k-points) on 4 vCPUs (Intel Xeon).", "r²SCAN+SOC single point with band energies (7 atoms, 32 k-points, with a search for the band edges over many further k-points): 2.5 min on 16 vCPUs (Intel Xeon).", "Together these used 47 vCPU-minutes."]}}